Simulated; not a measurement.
{"formula": "RbGeIO6", "space_group": "P312", "property": "relaxed structure and formation energy", "method": {"name": "r²SCAN", "program": "our DFT code", "known_error": "On oxides and halides in our tests, it missed measured formation enthalpies by 0.07 eV per atom and volumes by 1% on average. Its competing phases and elements may have used one too. Put on one zero, their energies agreed within 0.13 meV per atom in nine of ten, but about one magnetic run in fifty ended in another state."}, "notes": ["A learned potential took the relaxation's first steps, and DFT finished it. No distortion of lower symmetry was looked for, except any that an order of spins or orbitals brings, so the crystal may be unstable against one.", "The values with spin–orbit coupling rest on a further run, with no atom moved. All the others leave it out. In our tests on six compounds, our DFT code and VASP differed by 0.01 eV per atom on average in the coupling's effect on the formation energy.", "The hull is built from a list of measured and predicted phases of these elements, in the same method. Most of those were relaxed by a learned potential and then loosely by DFT, which in a few left the potential's cell as it was.", "The formation energy is relative to bcc Rb, diamond Ge, solid I₂ and O₂ molecules.", "Our list of phases has no other structure of this formula, so none was compared.", "The gap in r²SCAN is typically 20 to 30% too narrow, by our tests."], "structure": {"cell": {"a": 5.035, "c": 6.434}, "sites": [["Rb", "1a", 0, 0, 0], ["Ge", "1d", "1/3", "2/3", 0.5], ["I", "1f", "2/3", "1/3", 0.5], ["O", "6l", 0.3835, 0.002, 0.6663]], "relaxed_in": "r²SCAN", "before_relaxation": {"source": "a calculated one from the Materials Project", "space_group": "P312", "cell": {"a": 5.114, "c": 6.526}, "sites": [["Rb", "1a", 0, 0, 0], ["Ge", "1d", "1/3", "2/3", 0.5], ["I", "1f", "2/3", "1/3", 0.5], ["O", "6l", 0.3857, 0.0024, 0.6674]]}}, "values": {"formation_energy_eV_per_atom": -1.149, "energy_above_hull_meV_per_atom": 19, "cohesive_energy_eV_per_atom": 3.7, "band_gap_eV": 3.45, "gap_is_direct": false, "least_direct_gap_eV": 3.56, "density_g_per_cm3": 4.48, "volume_Å3_per_atom": 15.69, "magnetic_order": "none", "formation_energy_with_spin_orbit_eV_per_atom": -1.139, "band_gap_with_spin_orbit_eV": 3.45, "least_direct_gap_with_spin_orbit_eV": 3.56, "dimensions_of_bonding": 3, "is_polar": false, "nearest_neighbours_Å": {"I–O": 1.89, "Ge–O": 1.91, "Rb–O": 2.88}, "neighbours": {"Rb": "6 O at 2.88 Å", "Ge": "6 O at 1.91 Å [GeO₆ octahedron, angles 80 to 99°]", "I": "6 O at 1.89 Å [IO₆ octahedron, angles 80 to 99°]", "O": "1 I at 1.89 Å, 1 Ge at 1.91 Å (I–O–Ge 100°) and 1 Rb at 2.88 Å"}, "lowest_mixture_of_other_formulas": [{"formula": "RbIO3", "space_group": "R3m", "share_of_atoms": 0.556, "formation_energy_eV_per_atom": -1.006, "structure_is_from": "the Materials Project"}, {"formula": "GeO2", "space_group": "P4_2/mnm", "share_of_atoms": 0.333, "formation_energy_eV_per_atom": -1.818, "structure_is_from": "the Materials Project"}, {"formula": "O2", "space_group": "C2/m", "share_of_atoms": 0.111, "formation_energy_eV_per_atom": -0.028, "structure_is_from": "the Materials Project"}], "energy_above_that_mixture_meV_per_atom": 19}, "notes_on_the_results": {"notes": ["Through its 6 O, Ge shares edges with 3 I. Through its 6 O, I shares edges with 3 Ge. That count leaves out Rb.", "The relaxed crystal is itself among the listed phases, one from the Materials Project, and the Materials Project or the COD lists a sample in its space group.", "No moments survive from a start with parallel spins.", "The band gap is indirect, from a point near k = (0.5, −0.25, 0.43) to Γ. The least direct gap lies at Γ. Here k is in the reciprocal axes of the conventional cell."]}, "run_times": {"relaxation_and_ground_state": ["Our DFT code, r²SCAN single point, 3 runs (9 atoms): from 6 s (48 k-points) to 23 s (294 k-points) on 4 vCPUs, summing to 40 s.", "Our DFT code, r²SCAN relaxation (9 atoms, 81 k-points, 6 steps): 3 s on one H100 GPU.", "Our DFT code, r²SCAN single point with band energies, 2 runs (9 atoms, 81 k-points): 10 s (bands at 67 k-points) and 10 s (bands at 42 k-points) on 4 vCPUs.", "Our DFT code, r²SCAN+SOC single point with band energies (9 atoms, 48 k-points, bands at 9 k-points): 5 s on 16 vCPUs (AMD EPYC).", "Together these used 5.3 vCPU-minutes and 3 s of an H100."]}}